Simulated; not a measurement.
{"formula": "SrIrGe", "space_group": "P4/nmm", "property": "Bader charges", "method": {"name": "r²SCAN+rVV10, with Bader's analysis of the density", "program": "our DFT code", "known_error": "In our tests on over 100 crystals, our DFT code's and VASP's mean charges of an element differed by 0.01 e in the median, and by about 0.3 e at most, in perchlorates, where our DFT code's match a calculation with all the electrons."}, "notes": ["A Bader charge is not an oxidation state: in a salt it's usually smaller, and in an alloy it also counts how the atoms share the space.", "Our own script averages the atoms' charges, and gives any maximum of the density on a bond between two like atoms of a non-metal or metalloid to those atoms.", "Electrons between the atoms, as in an electride, count as an atom's unless the density has a maximum there.", "The values leave out spin–orbit coupling."], "structure": {"origin_choice": 2, "cell": {"a": 4.167, "c": 8.274}, "sites": [["Sr", "2c", 0.25, 0.25, 0.3107], ["Ir", "2a", 0.75, 0.25, 0], ["Ge", "2c", 0.25, 0.25, 0.8377]], "relaxed_in": "r²SCAN+rVV10", "starting_structure": "a calculated one from the Alexandria database"}, "values": {"mean_charges_e": {"Sr": 1.24, "Ir": -0.86, "Ge": -0.37}, "mean_basin_volumes_Å3": {"Sr": 23.7, "Ir": 21.0, "Ge": 27.2}}, "ground_state": {"method": "r²SCAN+rVV10", "program": "our DFT code", "energy_above_hull_meV_per_atom": 17, "magnetic_order": "none"}, "run_times": {"this_property": ["Our DFT code, r²SCAN+rVV10 single point with Bader charges (6 atoms, 576 k-points): 17 s on 4 vCPUs (AMD EPYC)."]}}